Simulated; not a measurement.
{"formula": "KMo2O6F", "space_group": "C2/c", "property": "relaxed structure and formation energy", "method": {"name": "r²SCAN", "program": "dft", "known_error": "On oxides and halides in our tests, it missed measured formation enthalpies by 0.07 eV per atom and volumes by 1% on average. Its competing phases and elements may have used any of our builds. Put on one zero, their energies agreed within 0.13 meV per atom in nine of ten, but about one magnetic run in fifty ended in another state."}, "notes": ["A learned potential took the relaxation's first steps, and DFT finished it. No distortion of lower symmetry was looked for, except any that an order of spins or orbitals brings, so the crystal may be unstable against one.", "The hull is built from a list of measured and predicted phases of these elements, in the same method. Most of those were relaxed by a learned potential and then loosely by DFT, which in a few left the potential's cell as it was.", "In our tests the cohesive energies of 22 transition metals missed by 0.4 eV per atom on average, and a compound carries its elements' errors in proportion.", "A label such as O1 counts that element's sites, in the structure's order.", "The formation energy is relative to bcc K, bcc Mo, O₂ molecules and F₂ molecules.", "Our list of phases has no other structure of this formula, so none was compared.", "In a wide-gap oxide of Ti, V, Nb, Ta, Mo or W, the gap in r²SCAN is typically 0 to 15% below the measured edge of absorption, by our tests."], "structure": {"cell": {"a": 10.885, "b": 9.826, "c": 5.759, "beta": 116.8}, "sites": [["K", "4e", 0, 0.2105, 0.25], ["Mo", "8f", 0.2116, 0.3941, 0.8726], ["O", "8f", 0.1307, 0.0338, 0.9913], ["O", "8f", 0.1398, 0.4762, 0.5558], ["O", "8f", 0.2495, 0.2736, 0.2096], ["F", "4e", 0, 0.6805, 0.25]], "relaxed_in": "r²SCAN", "before_relaxation": {"source": "a calculated one from the Alexandria database", "space_group": "C2/c", "cell": {"a": 11.152, "b": 10.012, "c": 5.905, "beta": 116.97}, "sites": [["K", "4e", 0, 0.2122, 0.25], ["Mo", "8f", 0.2121, 0.3954, 0.89], ["O", "8f", 0.1318, 0.0306, 0.9776], ["O", "8f", 0.1417, 0.4787, 0.5731], ["O", "8f", 0.2464, 0.2701, 0.2044], ["F", "4e", 0, 0.6776, 0.25]]}}, "values": {"formation_energy_eV_per_atom": -2.269, "energy_above_hull_meV_per_atom": 19, "cohesive_energy_eV_per_atom": 5.27, "band_gap_eV": 3.2, "gap_is_direct": false, "least_direct_gap_eV": 3.25, "density_g_per_cm3": 4.18, "volume_Å3_per_atom": 13.75, "magnetic_order": "none", "dimensions_of_bonding": 3, "is_polar": false, "nearest_neighbours_Å": {"Mo–O": 1.69, "Mo–F": 2.21, "K–O": 2.82}, "neighbours": {"K": "10 O at 2.82 to 3.13 Å and 2 F at 3.07 Å [KO₁₀F₂ anticuboctahedron]", "Mo": "5 O at 1.69 to 2.15 Å and 1 F at 2.21 Å [MoO₅F octahedron, uneven bonds, angles 76 to 101°]", "O1": "1 Mo at 1.69 Å and 2 K at 2.82 and 3.03 Å", "O2": "2 Mo at 1.82 and 2.02 Å (135° apart) and 1 K at 3.13 Å", "O3": "2 Mo at 1.82 and 2.15 Å (104° apart) and 2 K at 2.90 and 3.08 Å", "F": "2 Mo at 2.21 Å (141° apart) and 2 K at 3.07 Å"}, "shortest_distances_of_other_pairs_Å": {"Mo–Mo": 3.13, "K–Mo": 3.66}, "lowest_mixture_of_other_formulas": [{"formula": "K2Mo4O13", "space_group": "Pbca", "share_of_atoms": 0.475, "formation_energy_eV_per_atom": -2.191, "structure_is_from": "the Materials Project"}, {"formula": "MoO3", "space_group": "P2_1/c", "share_of_atoms": 0.3, "formation_energy_eV_per_atom": -2.069, "structure_is_from": "the Materials Project"}, {"formula": "K2MoO2F4", "space_group": "Ama2", "share_of_atoms": 0.225, "formation_energy_eV_per_atom": -2.785, "structure_is_by_analogy": true}], "energy_above_that_mixture_meV_per_atom": 19}, "notes_on_the_results": {"notes": ["Through its 5 O and 1 F, Mo shares an edge with 1 Mo, and corners with 3 Mo (Mo–O/F–Mo 135 to 141°). That count leaves out K.", "The MoO₃ in the mixture lies 28 meV per atom below a measured form, which is in space group Pnma (COD 9014987).", "No moments survive from a start with parallel spins.", "The band gap is indirect, from Γ to a point near k = (0.5, 0, 0.14). The least direct gap lies at a point near k = (0.12, 0, −0.12). Here k is in the reciprocal axes of the conventional cell."]}, "run_times": {"relaxation_and_ground_state": ["The learned potential PET-MAD, first guess at the structure, which DFT may not use (20 atoms): 11 s on 4 vCPUs (Intel Xeon).", "r²SCAN single point (20 atoms, 36 k-points, spin-polarised): 19 s on 4 vCPUs (Intel Xeon).", "r²SCAN single point (20 atoms, 168 k-points): 16 s on 16 vCPUs (Intel Xeon).", "r²SCAN relaxation (20 atoms, 36 k-points, 9 steps): 20 s on 16 vCPUs (Intel Xeon).", "r²SCAN single point with band energies, 2 runs (20 atoms, 36 k-points): 9 s (bands at 52 k-points) and 14 s (bands at 88 k-points) on 16 vCPUs (Intel Xeon).", "r²SCAN single point with band energies (20 atoms, 36 k-points, bands at 17 k-points): 17 s on 4 vCPUs (Intel Xeon).", "Together these used 19 vCPU-minutes."]}}